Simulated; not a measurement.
{"formula": "FeTe", "space_group": "P4/nmm", "property": "the elastic constants, and the bulk, shear and Young's moduli", "method": {"name": "small strains, starting from the crystal as relaxed in vdW-DF-cx", "program": "VASP 6.6.1", "run_in": "vdW-DF-cx", "as_run": ["VASP strained the relaxed crystal, in vdW-DF-cx."], "by_quantity": ["bulk modulus: vdW-DF-cx, Hill's mean"], "in_general": "The cell is strained slightly along each independent direction, its atoms are relaxed, and the elastic constants are read from the stresses, in the ground state's own method and magnetic order. The moduli are Hill's means for a dense polycrystal at 0 K. They say how a perfect crystal gives at first, and nothing of when it yields or breaks. Our DFT code, VASP or ABINIT gives the forces and stresses, and our own scripts fit the constants to them. Outside our DFT code they also relax the atoms, and they correct VASP's stress for its cutoff.", "caveats": ["The ground state's runs didn't search the filling of the open d or f shell, so a state of lower energy, perhaps with a gap, may have been missed.", "Real crystals have extra Fe between the layers, as in Fe₁.₀₅Te. It is left out here."]}, "notes": ["VASP strained the relaxed crystal, in vdW-DF-cx."], "values": {"bulk_modulus_in_GPa": 50, "shear_modulus_in_GPa": 26, "Young's_modulus_in_GPa": 67}, "structure": {"origin_choice": 2, "cell": {"a": 3.594, "c": 6.363}, "sites": [["Fe", "2a", 0.75, 0.25, 0], ["Te", "2c", 0.25, 0.25, 0.289]], "relaxed_in": "vdW-DF-cx", "starting_structure": "a calculated one from the Materials Project"}, "notes_on_the_results": {"notes": ["Elastic constants in GPa (atoms relaxed under strains of about 2%, x along a and y in the plane of a and b): C₁₁ = 98.9, C₁₂ = 68.4, C₁₃ = 33.0, C₃₃ = 45.9, C₄₄ = 28.3, C₆₆ = 54.3.", "A polycrystal, by Hill's mean: bulk modulus 50.1 GPa, shear modulus 26.3 GPa, Young's modulus 67.1 GPa, Poisson's ratio 0.28."]}, "run_times": {"this_calculation": ["The learned potential PET-OMat, finite-difference Hessian to precondition DFT's relaxation, 5 runs (4 atoms): 14 to 21 s each on 4 vCPUs (AMD EPYC), summing to 81 s.", "VASP, vdW-DF-cx relaxation in a fixed cell for the elastic constants, 5 runs (4 atoms, 5,292 k-points, spin-polarised): from 8.8 min (2 steps) to 85 min (4 steps) on 16 vCPUs, summing to 3.8 h.", "Together these used 61 vCPU-hours."]}}